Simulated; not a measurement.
{"formula": "K2CuBr5", "space_group": "I4mm", "property": "band gap", "method": {"name": "HSE06, without phonons or spin–orbit coupling, but for the values that name the coupling", "program": "dft", "known_error": "In our tests on 80 compounds of Cu or Ag, HSE06 missed the measured gap by 0.35 eV on average, and was usually too narrow."}, "notes": ["Coordinates of k are in the reciprocal axes of the conventional cell."], "values": {"band_gap_eV": 0.78, "gap_type": "indirect", "valence_top_at": "zone-boundary point k = (0.5, 0.5, 0)", "conduction_bottom_at": "zone-boundary point k = (0, 0, 1)", "least_direct_gap_eV": 0.81, "least_direct_gap_at": "zone-boundary point k = (0.5, 0.5, 0)", "band_gap_with_spin_orbit_eV": 0.77}, "structure": {"cell": {"a": 7.541, "c": 8.609}, "sites": [["K", "4b", 0, 0.5, 0], ["Cu", "2a", 0, 0, 0.2164], ["Br", "2a", 0, 0, 0.9092], ["Br", "8c", 0.2215, 0.2215, 0.253]], "relaxed_in": "r²SCAN+rVV10", "starting_structure": "a calculated one from the Alexandria database"}, "ground_state": {"method": "r²SCAN+rVV10", "program": "dft", "energy_above_hull_meV_per_atom": 42, "band_gap_eV": 0.41, "magnetic_order": "none"}, "notes_on_the_results": {"notes": ["The gap with spin–orbit coupling is HSE06's, less the 0.01 eV that the coupling takes from the gap in r²SCAN on this structure."]}, "run_times": {"this_property": ["HSE06 single point, 2 runs (8 atoms, 4×4×4 k-mesh): 15 to 16 s each on 16 vCPUs (AMD EPYC).", "r²SCAN single point, 2 runs (8 atoms): 7 s (45 k-points) and 14 s (192 k-points) on 4 vCPUs.", "r²SCAN single point with band energies, 2 runs (8 atoms, 5×5×5 k-mesh): 10 s (bands at 12 k-points) and 18 s (bands at 60 k-points) on 4 vCPUs (AMD EPYC).", "r²SCAN+SOC single point with band energies (8 atoms, 4×4×4 k-mesh, with a search for the band edges over many further k-points): 15 s on 16 vCPUs (AMD EPYC).", "Together these used 16 vCPU-minutes.", "Of these, the runs added for a study of the band edges with spin–orbit coupling (methods run: r²SCAN, r²SCAN+SOC) used 7.3 vCPU-minutes.", "A calculation may also rest on runs that weren't added for it."]}}